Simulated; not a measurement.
{"formula": "La2CuPtO6", "space_group": "C2/m", "property": "orbital make-up of the electronic states", "method": {"name": "r²SCAN+U (U = 3 eV on Cu), with Löwdin's projections of the states", "program": "our DFT code", "known_error": "In our tests on eleven compounds of Cr to Ni, VASP's U, which acts on other orbitals than our DFT code's, gave the d states 1 to 9 points more of the valence edge, in one made the lowest empty state another band's, and moved the d states' centre up by up to 0.4 eV and the anion's p down by up to 0.6 in the five where those were compared, while another choice of orbitals often changes a share by 10 to 60% of itself."}, "notes": ["Our DFT code projects the states on free atoms' orbitals, made orthogonal by Löwdin's method, and our own script averages over energy, so counts and shares are approximate.", "A shell's centre is the mean energy of the middle 80% of its filled states, over all its element's atoms, and its marks are the means around their 10% and 90% points. Its count includes its share of the bonds, so a formally empty shell has one too.", "What a shell has below the lowest energy that is counted, as in the 2s bands of N, O and F, is left out, so its count can be short.", "Energies are from the valence-band top, and states are counted down to −12 eV. A shell may have gaps between its marks, so its centre is a mean and needn't be a level. Weight in a distant band can pull a mark far out, and the centre too.", "The U lowers the filled states of the shell that it acts on and raises the empty ones, so these figures depend on its size.", "The shares of the highest filled and the lowest empty state are means over any states that are degenerate with them. Those within 0.3 eV can differ, since a flatter band nearby can outweigh that state.", "The rest of the states lies in shells that aren't named, such as most elements' outer s, or in no orbital, as between the atoms. Most metals' empty p shells aren't projected on, so their neighbours' counts and shares take in part of that weight.", "The d shell of La is wide enough to take in part of the neighbours' states, so its weight in the filled states can be too high.", "The f shell of La is empty in the free atom, so its count is mixed in from other states, and its weight in the filled states depends much on the projection.", "These states are calculated without spin–orbit coupling, which would split Pt 5d.", "The remaining notes are on the crystal's structure and ground state.", "In our tests on ten oxides and oxychlorides of divalent Cu, the gap in r²SCAN with a U missed measured ones by 0.4 eV on average, and was from 1.0 too narrow to 0.4 too wide.", "r²SCAN+U can choose the wrong magnetic order, or give one to a crystal that really has none.", "Where Cu is beyond divalent, the gap and the moments can be false: r²SCAN with a U gave both to LaCuO₃, whose films are paramagnetic metals (Wang et al., arXiv:2504.07369, 2025)."], "caution": "The crystal's structure or ground state is in some doubt; see the notes after the results.", "structure": {"cell": {"a": 9.981, "b": 5.413, "c": 5.542, "beta": 122.47}, "sites": [["La", "4i", 0.2521, 0, 0.7653], ["Cu", "2a", 0, 0, 0], ["Pt", "2d", 0, 0.5, 0.5], ["O", "4i", 0.2649, 0, 0.3529], ["O", "8j", 0.0583, 0.2496, 0.8121]], "relaxed_in": "r²SCAN+U (U = 3 eV on Cu)", "starting_structure": "a calculated one from the Alexandria database"}, "values": {"filled_shells": {"La 5d": {"electrons_per_atom": 1.1, "centre_eV": -3.25, "lower_mark_eV": -5.7, "upper_mark_eV": -0.8}, "La 4f": {"electrons_per_atom": 0.2, "centre_eV": -2.39, "lower_mark_eV": -5.0, "upper_mark_eV": -0.6}, "Cu 3d": {"electrons_per_atom": 9.2, "centre_eV": -3.85, "lower_mark_eV": -5.8, "upper_mark_eV": -1.6}, "Pt 5d": {"electrons_per_atom": 7.6, "centre_eV": -3.6, "lower_mark_eV": -6.2, "upper_mark_eV": -0.3}, "O 2p": {"electrons_per_atom": 4.9, "centre_eV": -2.97, "lower_mark_eV": -5.8, "upper_mark_eV": -0.8}}, "shares_within_0.3_eV_of_the_valence_band_top_percent": {"O 2p": 52, "Pt 5d": 37, "La 5d": 4, "Cu 3d": 3, "La 4f": 1, "the rest": 3}, "shares_within_0.3_eV_of_the_conduction_band_bottom_percent": {"Cu 3d": 54, "O 2p": 25, "Pt 5d": 11, "La 5d": 2, "the rest": 7}, "shares_of_the_highest_filled_state_percent": {"O 2p": 57, "Pt 5d": 35, "Cu 3d": 3, "La 4f": 2, "La 5d": 1, "the rest": 1}, "shares_of_the_lowest_empty_state_percent": {"Cu 3d": 52, "O 2p": 26, "Pt 5d": 14, "La 5d": 1, "the rest": 7}}, "ground_state": {"method": "r²SCAN+U", "program": "our DFT code", "energy_above_hull_meV_per_atom": 10, "magnetic_order": "antiferromagnetic"}, "notes_on_the_results": {"notes": ["The remaining notes are on the crystal's structure and ground state.", "The crystal lies 10 meV per atom above another structure of this formula, one built by analogy with a form of La₂CuSnO₆, in space group P2_1/m.", "The electrons with a U may settle in several states, and this is the lowest that a search found in this cell."]}, "run_times": {"this_property": ["Our DFT code, r²SCAN+U single point with density of states (20 atoms, 90 k-points, 792-point k-mesh for the density of states, spin-polarised): 2.4 min on 16 vCPUs (AMD EPYC)."]}}